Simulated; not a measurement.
{"subject": "A step of wet etching: the Si–N bond of SiF₃–N(SiH₃)₂, attacked in water by H₃PO₄, with no further water molecules", "context": "The cluster is a free molecule that stands for one site of silicon nitride, with no lattice to hold it. The etchant is met in hot phosphoric acid. Clusters and etchants are crossed systematically, so this needn't be a workable etch, and one step's rate isn't a film's etch rate.", "cluster_smiles": "F[Si:1](F)(F)[N:2]([SiH3])[SiH3]", "etchant_smiles": "[OH:3]P(O)(O)=O", "numbered_atoms": "1 is the centre, 2 leaves it, and 3 or an atom like it attacks. Protons on N, O, S and halogens are free to move, so the names are of the starting forms.", "total_charge": 0, "method": {"search": "A learned potential (OrbMol-v2), with a correction for the solvent that we fitted to DFT, searched at random for the complexes, intermediates and saddles, with protons passing directly or by way of the other molecules. It kept only paths on which the named etchant breaks the named bond, though a water may bind the centre too, and which leave the cluster's other bonds whole. So an attack by another of the molecules, on another bond or on a capping group may be faster. Most of that search ran on a quicker network that we taught to copy the potential, which then refined the lowest. All structures are closed shells, so no path by way of radicals, or of the solid's own electrons and holes, was searched.", "structures_and_vibrations": "B3LYP-D4 in PySCF, in a C-PCM continuum of water with SMD's radii (but at least 2 Å for metals), then converged the lowest candidates, followed each saddle downhill to both its ends by relaxations in short steps, and gave the vibrations, by differences of its forces. Its basis is def2-SVP on H to F, and def2-TZVP on heavier atoms without the main groups' f functions, with diffuse functions on N, chalcogens and halogens. Every structure, vibration and energy here is from DFT or beyond. ", "energies": "Final energies are single points by PySCF, in the def2-TZVPD basis with density fitting, in SMD's continuum of water at 25 °C, with SMD18's radii for Br and I and at least 2 Å for each metal. Elements past Kr have def2's scalar-relativistic core potentials, and there is no other relativity, no spin–orbit coupling and no counterpoise correction. The second continuum is C-PCM, with 1.2 times the van der Waals radii (1.32 Å for H, and at least 2.4 Å for metals) and no surface tensions. The values in a vacuum are on the same structures. There most ions with two or more negative charges don't bind their last electrons, which only the basis holds in. CCSD(T) is a composite estimate of its basis limit in a vacuum, with ωB97M-V's solvation energy added: Hartree–Fock in quadruple zeta, MP2's correlation extrapolated from triple and quadruple zeta (both by PySCF), and Psi4's DLPNO-CCSD(T) less its local MP2 in triple zeta, with its normal cut-offs, but for a tight one on pairs and looser ones on triples. The bases are jun-cc-pV(n+d)Z for H, B to F and Al to Cl, cc-pwCVnZ for the d block, and aug-cc-pwCVnZ less its highest diffuse shell for the heavier p block, with core potentials from Cu on. The d block's outer cores and the heavier p block's d shells are correlated, and other cores are frozen. On 14 small reactions of ours, the local approximation was 0.014 eV (0.6% of their mean size) from canonical CCSD(T) on average, and at most 0.04 eV (3%), and bound every complex a little too weakly.", "charges_and_bond_orders": "Charges, Wiberg's bond orders (both in intrinsic atomic orbitals) and frontier levels are ωB97M-V's in SMD. Atoms are numbered by their lines in that point's own structure, and angles are in degrees.", "free_energies": "A free energy adds to each method's energy the zero-point and thermal terms of a rigid rotor and harmonic oscillator, with Grimme's free-rotor entropy for soft modes, at 1 mol/L. Each state is the lowest arrangement that was found for it, with no symmetry number or entropy of conformers, so values are for one bond. Changes of conformer and of hydrogen bonds, the moves of protons away from an intermediate's centre or within the reactants' and products' complexes, and a metal's uptake of water are all taken to be fast.", "barriers_and_rates": "The barrier is the largest rise in free energy along the path, from the separate reactants, their complex, or any intermediate that is reached before that rise's top. B3LYP-D4, with estimated thermal terms, judges which minima off the path are so reached. But where such a minimum seemed deep enough to raise the barrier, and its way in lay within about 30 kJ/mol of that top, ωB97M-V at 25 °C settles it for all methods. Every method's barrier is along the path that is lowest by ωB97M-V, which needn't be its own lowest. Rates are Eyring's, with no tunnelling or recrossing. The continuum is that of pure water at 25 °C at every temperature, which is a rough stand-in for a hot or concentrated bath, and its own entropy is counted in the energy. Bringing molecules together costs a gas's entropy here, so a barrier from the separate reactants probably grows too fast with temperature, by roughly 15 kJ/mol in 100 K, and these rates give no reliable activation energy."}, "known_errors": "These calculations missed their check against measurements, in every method. On 31 measured rates of molecules in water, ωB97M-V's barriers are 13 kJ/mol (17%) off on average, which is over a hundredfold in rate. It orders 49 of 53 clearly different pairs of molecules' rates rightly, but its differences are about as far off as the measured ones are large. Against 19 etch rates of Si, Ge and their compounds, each taken as one site's barrier, it's 27 kJ/mol (30%) off, and orders only 16 of 21 clear pairs rightly, so it doesn't predict selectivities. Its 22 activation energies are 30 kJ/mol (51%) too low on average. No molecule tested an oxidation, fluoride's attack on Si, or any bond of Si or Ge but Si–O, and nothing tested HfO₂, ZrO₂, a low-k film or any III–V compound but AlN. For Si–N bonds, ωB97M-V's barriers are 38 kJ/mol (40%) too low on average against six etch rates of silicon nitride, and they wrongly make it faster than silica in dilute HF. In our own tests, three new searches in place of the one, with an earlier and less thorough way of following them up, moved 102 barriers by 4 kJ/mol (6%) on average, 13 of them by over 10, and by at most 26. Converging and vibrating the structures again in a triple-zeta basis on every atom moved 21 smaller cases' barriers by 1.2 kJ/mol (1.4%) on average, and by at most 4. The forces leave out the grid's response. Adding it, on a finer grid, moved 34 structures' free energies by 0.3 kJ/mol on average (0.4% of a typical barrier), and by at most 3.", "separate_reactants": {"about": "The zero of every level is the cluster alone at 1 mol/L, and the etchant together with its waters at 1 mol/L, each in the continuum.", "cluster": {"centre": "Si2", "centre's_charge": 2.08, "centre's_neighbours": [{"atoms": "Si2–N5", "group": "N(Si)(Si), which leaves", "length_ang": 1.675, "bond_order": 0.83, "charge": -1.36, "hydrogen_bonds_accepted": 0}, {"atoms": "Si2–F1", "group": "F", "length_ang": 1.591, "bond_order": 0.66, "charge": -0.56, "hydrogen_bonds_accepted": 0, "angle_from_the_leaving_atom": 114}, {"atoms": "Si2–F3", "group": "F", "length_ang": 1.592, "bond_order": 0.65, "charge": -0.56, "hydrogen_bonds_accepted": 0, "angle_from_the_leaving_atom": 110}, {"atoms": "Si2–F4", "group": "F", "length_ang": 1.592, "bond_order": 0.66, "charge": -0.56, "hydrogen_bonds_accepted": 0, "angle_from_the_leaving_atom": 114}], "highest_filled_eV": -10.519, "lowest_empty_eV": 0.73}, "etchant_with_its_waters": {"molecules": "H₃PO₄", "highest_filled_eV": -11.412}}, "mechanism": "associative: the centre takes a new group, and the bond breaks afterwards", "lowest_path_found": [{"point": "the reactants' complex", "molecules": "Si₃H₆NF₃ + H₃PO₄", "free_energy_at_25_C_kJ_per_mol": {"ωB97M-V": 28.6, "PBE0-D3(BJ)": 30.0, "r²SCAN-D4": 29.0, "LC-ωPBE-D3(BJ)": 28.0, "CCSD(T)": 33.1, "ωB97M-V in C-PCM": 35.8}, "energy_without_thermal_terms_by_ωB97M-V_kJ_per_mol": -25.0, "centre": "Si2", "centre's_charge": 2.06, "centre's_neighbours": [{"atoms": "Si2–N5", "group": "N(Si)(Si), which leaves", "length_ang": 1.677, "bond_order": 0.83, "charge": -1.35, "hydrogen_bonds_accepted": 0}, {"atoms": "Si2–F1", "group": "F", "length_ang": 1.587, "bond_order": 0.66, "charge": -0.56, "hydrogen_bonds_accepted": 0, "angle_from_the_leaving_atom": 114}, {"atoms": "Si2–F3", "group": "F", "length_ang": 1.595, "bond_order": 0.65, "charge": -0.56, "hydrogen_bonds_accepted": 0, "angle_from_the_leaving_atom": 115}, {"atoms": "Si2–F4", "group": "F", "length_ang": 1.597, "bond_order": 0.65, "charge": -0.57, "hydrogen_bonds_accepted": 0, "angle_from_the_leaving_atom": 111}]}, {"point": "saddle 1", "what": "Between the two ends of its descents, Si2–O12 forms.", "unstable_mode_per_cm": "96i", "that_mode_mostly_changes": ["Si2–O12"], "free_energy_at_25_C_kJ_per_mol": {"ωB97M-V": 29.8, "PBE0-D3(BJ)": 35.6, "r²SCAN-D4": 32.3, "LC-ωPBE-D3(BJ)": 31.2, "CCSD(T)": 38.7, "ωB97M-V in C-PCM": 33.5}, "energy_without_thermal_terms_by_ωB97M-V_kJ_per_mol": -28.0, "centre": "Si2", "centre's_charge": 2.01, "centre's_neighbours": [{"atoms": "Si2–N5", "group": "N(Si)(Si), which leaves", "length_ang": 1.692, "bond_order": 0.8, "charge": -1.35, "hydrogen_bonds_accepted": 0}, {"atoms": "Si2–F1", "group": "F", "length_ang": 1.604, "bond_order": 0.64, "charge": -0.57, "hydrogen_bonds_accepted": 0, "angle_from_the_leaving_atom": 121}, {"atoms": "Si2–F3", "group": "F", "length_ang": 1.598, "bond_order": 0.64, "charge": -0.57, "hydrogen_bonds_accepted": 0, "angle_from_the_leaving_atom": 119}, {"atoms": "Si2–F4", "group": "F", "length_ang": 1.632, "bond_order": 0.59, "charge": -0.59, "hydrogen_bonds_accepted": 0, "angle_from_the_leaving_atom": 102}, {"atoms": "Si2–O12", "group": "O(P)", "length_ang": 2.313, "bond_order": 0.19, "charge": -0.98, "hydrogen_bonds_accepted": 0, "angle_from_the_leaving_atom": 84}]}, {"point": "intermediate 1", "what": "an adduct", "molecules": "Si₃H₉PNO₄F₃", "free_energy_at_25_C_kJ_per_mol": {"ωB97M-V": 22.4, "PBE0-D3(BJ)": 27.1, "r²SCAN-D4": 25.3, "LC-ωPBE-D3(BJ)": 21.8, "CCSD(T)": 32.0, "ωB97M-V in C-PCM": 25.5}, "energy_without_thermal_terms_by_ωB97M-V_kJ_per_mol": -37.4, "centre": "Si2", "centre's_charge": 1.98, "centre's_neighbours": [{"atoms": "Si2–N5", "group": "N(Si)(Si), which leaves", "length_ang": 1.72, "bond_order": 0.77, "charge": -1.34, "hydrogen_bonds_accepted": 0}, {"atoms": "Si2–F1", "group": "F", "length_ang": 1.674, "bond_order": 0.53, "charge": -0.61, "hydrogen_bonds_accepted": 0, "angle_from_the_leaving_atom": 95}, {"atoms": "Si2–F3", "group": "F", "length_ang": 1.624, "bond_order": 0.61, "charge": -0.59, "hydrogen_bonds_accepted": 0, "angle_from_the_leaving_atom": 123}, {"atoms": "Si2–F4", "group": "F", "length_ang": 1.639, "bond_order": 0.59, "charge": -0.59, "hydrogen_bonds_accepted": 0, "angle_from_the_leaving_atom": 122}, {"atoms": "Si2–O12", "group": "O(P)", "length_ang": 1.879, "bond_order": 0.41, "charge": -0.94, "hydrogen_bonds_accepted": 0, "angle_from_the_leaving_atom": 90}]}, {"point": "saddle 2", "what": "Between the two ends of its descents, H19 moves from O8 to N5.", "unstable_mode_per_cm": "892i", "that_mode_mostly_changes": ["N5–H19", "O8–H19"], "free_energy_at_25_C_kJ_per_mol": {"ωB97M-V": 44.2, "PBE0-D3(BJ)": 37.7, "r²SCAN-D4": 34.3, "LC-ωPBE-D3(BJ)": 35.0, "CCSD(T)": 54.0, "ωB97M-V in C-PCM": 44.0}, "energy_without_thermal_terms_by_ωB97M-V_kJ_per_mol": -5.5, "centre": "Si2", "centre's_charge": 1.99, "centre's_neighbours": [{"atoms": "Si2–N5", "group": "N(Si)(Si), which leaves", "length_ang": 1.794, "bond_order": 0.63, "charge": -1.25, "hydrogen_bonds_accepted": 1}, {"atoms": "Si2–F1", "group": "F", "length_ang": 1.622, "bond_order": 0.62, "charge": -0.58, "hydrogen_bonds_accepted": 0, "angle_from_the_leaving_atom": 118}, {"atoms": "Si2–F3", "group": "F", "length_ang": 1.62, "bond_order": 0.62, "charge": -0.58, "hydrogen_bonds_accepted": 0, "angle_from_the_leaving_atom": 119}, {"atoms": "Si2–F4", "group": "F", "length_ang": 1.674, "bond_order": 0.54, "charge": -0.61, "hydrogen_bonds_accepted": 0, "angle_from_the_leaving_atom": 93}, {"atoms": "Si2–O12", "group": "O(P)", "length_ang": 1.827, "bond_order": 0.47, "charge": -0.97, "hydrogen_bonds_accepted": 0, "angle_from_the_leaving_atom": 91}], "other_changing_bonds": [{"atoms": "N5–H19", "length_ang": 1.373, "bond_order": 0.35}, {"atoms": "O8–H19", "length_ang": 1.163, "bond_order": 0.47}]}, {"point": "intermediate 2", "what": "an adduct", "molecules": "Si₃H₉PNO₄F₃", "free_energy_at_25_C_kJ_per_mol": {"ωB97M-V": 13.7, "PBE0-D3(BJ)": 15.8, "r²SCAN-D4": 13.4, "LC-ωPBE-D3(BJ)": 9.0, "CCSD(T)": 20.2, "ωB97M-V in C-PCM": 17.2}, "energy_without_thermal_terms_by_ωB97M-V_kJ_per_mol": -50.5, "centre": "Si2", "centre's_charge": 2.02, "centre's_neighbours": [{"atoms": "Si2–N5", "group": "NH(Si)(Si), which leaves", "length_ang": 1.959, "bond_order": 0.46, "charge": -1.1, "hydrogen_bonds_accepted": 0}, {"atoms": "Si2–F1", "group": "F", "length_ang": 1.619, "bond_order": 0.61, "charge": -0.57, "hydrogen_bonds_accepted": 0, "angle_from_the_leaving_atom": 88}, {"atoms": "Si2–F3", "group": "F", "length_ang": 1.616, "bond_order": 0.62, "charge": -0.58, "hydrogen_bonds_accepted": 0, "angle_from_the_leaving_atom": 88}, {"atoms": "Si2–F4", "group": "F", "length_ang": 1.665, "bond_order": 0.56, "charge": -0.6, "hydrogen_bonds_accepted": 0, "angle_from_the_leaving_atom": 179}, {"atoms": "Si2–O12", "group": "O(P)", "length_ang": 1.669, "bond_order": 0.62, "charge": -0.97, "hydrogen_bonds_accepted": 0, "angle_from_the_leaving_atom": 86}]}, {"point": "saddle 3", "what": "Between the two ends of its descents, Si2–N5 breaks.", "unstable_mode_per_cm": "110i", "that_mode_mostly_changes": ["Si2–N5"], "free_energy_at_25_C_kJ_per_mol": {"ωB97M-V": 25.7, "PBE0-D3(BJ)": 28.6, "r²SCAN-D4": 23.7, "LC-ωPBE-D3(BJ)": 26.6, "CCSD(T)": 32.2, "ωB97M-V in C-PCM": 29.9}, "energy_without_thermal_terms_by_ωB97M-V_kJ_per_mol": -30.8, "centre": "Si2", "centre's_charge": 2.1, "centre's_neighbours": [{"atoms": "Si2–N5", "group": "NH(Si)(Si), which leaves", "length_ang": 2.547, "bond_order": 0.17, "charge": -1.15, "hydrogen_bonds_accepted": 0}, {"atoms": "Si2–F1", "group": "F", "length_ang": 1.606, "bond_order": 0.64, "charge": -0.58, "hydrogen_bonds_accepted": 0, "angle_from_the_leaving_atom": 178}, {"atoms": "Si2–F3", "group": "F", "length_ang": 1.584, "bond_order": 0.67, "charge": -0.56, "hydrogen_bonds_accepted": 0, "angle_from_the_leaving_atom": 78}, {"atoms": "Si2–F4", "group": "F", "length_ang": 1.587, "bond_order": 0.66, "charge": -0.55, "hydrogen_bonds_accepted": 0, "angle_from_the_leaving_atom": 79}, {"atoms": "Si2–O8", "group": "O(P)", "length_ang": 1.623, "bond_order": 0.69, "charge": -0.97, "hydrogen_bonds_accepted": 0, "angle_from_the_leaving_atom": 79}]}, {"point": "the products' complex", "molecules": "SiHPO₄F₃⁻ + Si₂H₈N⁺", "free_energy_at_25_C_kJ_per_mol": {"ωB97M-V": 3.7, "PBE0-D3(BJ)": -1.2, "r²SCAN-D4": -2.9, "LC-ωPBE-D3(BJ)": -0.1, "CCSD(T)": 4.1, "ωB97M-V in C-PCM": 11.3}, "energy_without_thermal_terms_by_ωB97M-V_kJ_per_mol": -52.7, "centre": "Si2", "centre's_charge": 2.15, "centre's_neighbours": [{"atoms": "Si2–N5", "group": "NH₂(Si)(Si), which leaves", "length_ang": 4.493, "bond_order": 0, "charge": -0.96, "hydrogen_bonds_accepted": 0}, {"atoms": "Si2–F1", "group": "F", "length_ang": 1.58, "bond_order": 0.67, "charge": -0.56, "hydrogen_bonds_accepted": 0}, {"atoms": "Si2–F3", "group": "F", "length_ang": 1.582, "bond_order": 0.67, "charge": -0.56, "hydrogen_bonds_accepted": 0}, {"atoms": "Si2–F4", "group": "F", "length_ang": 1.582, "bond_order": 0.67, "charge": -0.56, "hydrogen_bonds_accepted": 0}, {"atoms": "Si2–O8", "group": "O(P)", "length_ang": 1.597, "bond_order": 0.77, "charge": -0.99, "hydrogen_bonds_accepted": 0}]}], "barrier": {"at_25_C_kJ_per_mol": {"ωB97M-V": 44.2, "PBE0-D3(BJ)": 37.7, "r²SCAN-D4": 34.3, "LC-ωPBE-D3(BJ)": 35.0, "CCSD(T)": 54.0, "ωB97M-V in C-PCM": 44.0}, "range_over_the_methods_kJ_per_mol": 19.7, "that_range_as_percent_of_ωB97M-V's_barrier": 45, "by_ωB97M-V_it_runs": "from the separate reactants to saddle 2", "its_parts_by_ωB97M-V_kJ_per_mol": {"energy_in_a_vacuum": -20.6, "the_continuum": 15.1, "zero_point_energy": -3.6, "thermal_enthalpy": -0.5, "minus_T_times_entropy": 53.8}, "the_same_rise_by_the_structures'_B3LYP-D4_kJ_per_mol": 41.9}, "rates": [{"celsius": 25, "barrier_by_ωB97M-V_kJ_per_mol": 44.2, "log10_of_the_rate_per_second_with_1_mol_per_L_of_etchant": {"ωB97M-V": 5.0, "PBE0-D3(BJ)": 6.2, "r²SCAN-D4": 6.8, "LC-ωPBE-D3(BJ)": 6.7, "CCSD(T)": 3.3, "ωB97M-V in C-PCM": 5.1}, "log10_of_the_dilute_rate_constant_from_the_separate_reactants_by_ωB97M-V_L_per_mol_s": 5.0}, {"celsius": 80, "barrier_by_ωB97M-V_kJ_per_mol": 54.5, "log10_of_the_rate_per_second_with_1_mol_per_L_of_etchant": {"ωB97M-V": 4.8, "PBE0-D3(BJ)": 5.8, "r²SCAN-D4": 6.3, "LC-ωPBE-D3(BJ)": 6.2, "CCSD(T)": 3.3, "ωB97M-V in C-PCM": 4.8}}, {"celsius": 160, "barrier_by_ωB97M-V_kJ_per_mol": 69.5, "log10_of_the_rate_per_second_with_1_mol_per_L_of_etchant": {"ωB97M-V": 4.6, "PBE0-D3(BJ)": 5.4, "r²SCAN-D4": 5.8, "LC-ωPBE-D3(BJ)": 5.7, "CCSD(T)": 3.4, "ωB97M-V in C-PCM": 4.6}}], "net_reaction": {"about": "That bond's reaction with the neutral reagent, between separate molecules in the continuum with no explicit water, each at 1 mol/L but for water, which is pure. Against eight measured equilibria, ωB97M-V's net reactions are 28 kJ/mol (109%) too favourable for the four in which HF replaces a borate's OH, and 6 (47%) off on average for the rest.", "smiles": "F[Si](F)(F)N([SiH3])[SiH3] + O=P(O)(O)O >> O=P(O)(O)O[Si](F)(F)F + [SiH3]N[SiH3]", "free_energy_at_25_C_kJ_per_mol": {"ωB97M-V": -13.8, "PBE0-D3(BJ)": -12.5, "r²SCAN-D4": -17.3, "LC-ωPBE-D3(BJ)": -10.6, "CCSD(T)": -16.5, "ωB97M-V in C-PCM": -17.0}, "energy_without_thermal_terms_by_ωB97M-V_kJ_per_mol": -10.4}, "starts_in_the_search": 13631, "series": ["Si–N(SiH₃)₂, with NH₂ or F on the centre, in which what changes is the number of F groups on the centre", "SiF₃ bound to N, in which what changes is the group that leaves", "SiF₃ bound to SiH₃ through a bridge, in which what changes is the bridge", "SiF₃–N(SiH₃)₂ with each etchant"], "structures_ang": {"the separate cluster": ["F -1.927 -1.935 0.408", "Si -1.650 -0.385 0.175", "F -2.467 0.034 -1.125", "F -2.358 0.335 1.406", "N -0.030 0.000 -0.006", "Si 1.137 -0.373 1.275", "Si 0.601 0.782 -1.466", "H 1.771 0.876 1.752", "H 2.174 -1.291 0.753", "H 0.373 -1.018 2.368", "H 2.046 0.982 -1.212", "H 0.401 -0.089 -2.646", "H -0.073 2.082 -1.682"], "the reactants' complex": ["F 2.013 1.782 0.936", "Si 0.547 1.396 1.404", "F -0.467 2.301 0.568", "F 0.401 1.970 2.887", "N 0.226 -0.249 1.365", "Si -1.222 -0.881 2.174", "Si 1.223 -1.473 0.566", "O 0.837 0.784 -1.555", "P -0.407 0.685 -2.534", "O -0.282 -0.659 -3.347", "O -1.591 0.384 -1.535", "O -0.571 1.831 -3.440", "H -0.877 -1.428 3.505", "H -2.184 0.235 2.314", "H -1.774 -1.959 1.322", "H 2.558 -0.918 0.272", "H 0.565 -1.967 -0.664", "H 1.333 -2.607 1.517", "H 1.660 1.115 -1.957", "H -0.116 -1.468 -2.828", "H -1.869 1.127 -0.970"], "saddle 1": ["F -1.980 0.178 -1.290", "Si -0.696 -0.761 -1.499", "F -1.040 -2.311 -1.324", "F -0.679 -0.694 -3.130", "N 0.859 -0.220 -1.110", "Si 1.817 -0.866 0.214", "Si 1.624 0.991 -2.133", "O -0.940 1.505 1.327", "P -1.412 0.076 1.792", "O -0.917 -0.180 3.261", "O -2.957 0.106 2.071", "O -0.950 -0.917 0.794", "H 1.684 -0.088 1.467", "H 3.230 -0.757 -0.232", "H 1.502 -2.290 0.450", "H 2.559 1.763 -1.281", "H 2.382 0.381 -3.250", "H 0.583 1.894 -2.675", "H -1.191 2.255 1.897", "H 0.049 -0.263 3.366", "H -3.527 0.198 1.286"], "intermediate 1": ["F -0.462 -0.737 -2.822", "Si 0.116 -0.091 -1.390", "F 1.626 0.002 -1.982", "F -0.784 1.261 -1.612", "N -0.418 -1.403 -0.414", "Si 0.039 -1.568 1.274", "Si -1.443 -2.621 -1.166", "O -0.524 2.858 0.745", "P 0.857 2.128 0.743", "O 1.928 2.948 -0.033", "O 1.327 2.124 2.224", "O 0.798 0.756 0.142", "H 1.507 -1.522 1.463", "H -0.601 -0.554 2.147", "H -0.427 -2.903 1.720", "H -2.632 -2.017 -1.811", "H -1.925 -3.518 -0.088", "H -0.712 -3.450 -2.154", "H -1.061 2.737 -0.064", "H 2.035 3.890 0.201", "H 0.755 1.679 2.878"], "saddle 2": ["F -0.845 0.104 2.452", "Si -1.025 -0.645 1.024", "F -2.459 -1.154 0.470", "F -0.746 -2.131 1.742", "N 0.417 -0.776 -0.033", "Si 1.856 -1.560 0.713", "Si 0.085 -1.350 -1.706", "O 0.805 1.689 -0.370", "P -0.614 2.183 -0.084", "O -1.262 2.949 -1.279", "O -0.642 3.324 0.983", "O -1.464 0.976 0.304", "H 1.779 -3.027 0.554", "H 1.915 -1.159 2.132", "H 3.026 -1.034 -0.023", "H -0.655 -2.628 -1.652", "H 1.404 -1.535 -2.347", "H -0.708 -0.306 -2.388", "H 0.775 0.533 -0.244", "H -1.412 2.428 -2.090", "H -0.230 3.118 1.842"], "intermediate 2": ["F -1.930 -1.366 -0.431", "Si -0.424 -0.994 -0.893", "F 0.546 -2.202 -1.350", "F -0.913 -0.708 -2.459", "N 0.163 -1.305 0.949", "Si -1.031 -0.730 2.212", "Si 1.848 -0.672 1.280", "O 0.417 1.717 -2.943", "P 0.141 1.953 -1.406", "O -1.387 2.327 -1.238", "O 1.107 2.909 -0.852", "O 0.170 0.553 -0.696", "H -1.563 0.561 1.743", "H -2.063 -1.770 2.362", "H -0.255 -0.562 3.460", "H 2.399 -1.538 2.342", "H 1.693 0.715 1.754", "H 2.639 -0.768 0.041", "H -0.120 1.007 -3.346", "H -1.646 3.203 -1.578", "H 0.210 -2.331 1.049"], "saddle 3": ["F 1.739 -2.718 0.581", "Si 0.937 -1.365 0.908", "F 1.896 -0.711 1.986", "F -0.411 -1.972 1.485", "N -0.341 0.755 1.509", "Si -2.035 0.550 1.044", "Si 0.536 2.147 0.858", "O 0.872 -0.632 -0.538", "P 0.880 -0.880 -2.100", "O -0.008 -2.182 -2.185", "O 0.062 0.324 -2.694", "O 2.213 -0.950 -2.705", "H -2.724 1.864 0.978", "H -2.074 -0.067 -0.302", "H -2.702 -0.308 2.045", "H 1.987 1.870 0.807", "H 0.004 2.386 -0.501", "H 0.296 3.344 1.700", "H -0.238 0.701 2.528", "H -0.050 -2.607 -3.061", "H -0.839 0.453 -2.343"], "the products' complex": ["F -2.606 -0.009 -1.687", "Si -2.581 -0.645 -0.241", "F -3.955 -0.292 0.459", "F -2.537 -2.216 -0.416", "N 1.829 0.208 -0.371", "Si 0.973 1.658 -1.107", "Si 1.814 -1.367 -1.307", "O -1.319 -0.081 0.559", "P -0.789 -0.195 2.120", "O 0.701 -0.276 2.007", "O -1.238 1.217 2.720", "O -1.576 -1.251 2.797", "H 2.010 2.387 -1.859", "H -0.064 1.102 -1.994", "H 0.425 2.436 0.017", "H 2.680 -2.297 -0.561", "H 0.403 -1.789 -1.335", "H 2.331 -1.049 -2.652", "H 2.804 0.471 -0.161", "H 1.399 0.016 0.597", "H -0.704 1.971 2.415"]}, "run_times": ["search by a learned potential (OrbMol-v2) plus a model of solvation, 3 runs (11 to 21 atoms): 78 to 1,493 s each on 16 vCPUs (AMD EPYC, Intel Xeon).", "convergence of saddles, with the descents to their ends, by B3LYP-D4 in C-PCM water, in PySCF, 3 runs (21 atoms): 557 to 794 s each on 8 vCPUs (AMD EPYC).", "relaxation of the lowest candidates by B3LYP-D4 in C-PCM water, in PySCF, 4 runs (21 atoms): 288 to 627 s each on 8 vCPUs (AMD EPYC, Intel Xeon).", "vibrations by B3LYP-D4 in C-PCM water, in PySCF, 9 runs (11 to 21 atoms): 85 to 837 s each on 16 vCPUs (AMD EPYC, Intel Xeon).", "relaxation of the lowest candidates by B3LYP-D4 in C-PCM water, in PySCF, 4 runs (8 to 13 atoms): 53 to 437 s each on 4 vCPUs (AMD EPYC).", "search by a learned potential (OrbMol-v2) plus a model of solvation, 2 runs (8 to 10 atoms): 133 to 161 s each on 4 vCPUs (AMD EPYC).", "vibrations by B3LYP-D4 in C-PCM water, in PySCF, 2 runs (8 to 10 atoms): 79 to 86 s each on 4 vCPUs (AMD EPYC).", "def2-TZVPD single points in PySCF, in four functionals in SMD water, and in ωB97M-V also in C-PCM and a vacuum, 11 runs (8 to 21 atoms): 84 to 935 s each on 4 vCPUs (AMD EPYC, Intel Xeon)."]}